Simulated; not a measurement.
{"formula": "CdSe", "space_group": "F-43m", "property": "relaxed structure and ground state", "method": {"name": "optB88-vdW", "program": "VASP 6.6.1", "in_general": "The crystal is relaxed with density functional theory in VASP, a plane-wave PAW code, using optB88-vdW, a nonlocal van der Waals functional, with spin. DFT starts from a learned potential's guess (PET-MAD or PET-OMat) where that lies near the starting structure, and from the starting structure too where the guess goes far. A few collinear magnetic orders are tried wherever a moment survives, and the relaxation keeps the starting symmetry unless such an order lowers it. All this is at 0 K, for perfectly ordered crystals, without zero-point energy, spin–orbit coupling or a Hubbard U. VASP gives the energies, forces and stresses, and our own optimiser moves the atoms and the cell, with the stress corrected for the finite cutoff."}, "values": {"volume_Å3_per_atom": 29.39, "density_g_per_cm3": 5.41, "formation_energy_eV_per_atom": -0.596, "band_gap_eV": 0.36, "least_direct_gap_eV": 0.36, "magnetic_order": "none"}, "structure": {"cell": {"a": 6.172}, "sites": [["Cd", "4a", 0, 0, 0], ["Se", "4c", 0.25, 0.25, 0.25]], "relaxed_in": "optB88-vdW", "starting_structure": "a calculated one from the Materials Project", "before_relaxation": {"space_group": "F-43m", "cell": {"a": 6.141}, "sites": [["Cd", "4a", 0, 0, 0], ["Se", "4c", 0.25, 0.25, 0.25]]}}, "notes_on_the_results": {"notes": ["Relaxed CdSe: space group F-43m, 2 atoms in the primitive cell, 29.39 Å³ per atom, 5.41 g/cm³", "Neighbours: Cd has 4 Se at 2.67 Å [CdSe₄ tetrahedron]. Se has 4 Cd at 2.67 Å.", "Formation energy: −0.596 eV per atom, from hcp Cd (space group P6_3/mmc) and trigonal Se (space group P3_121).", "Magnetism: no moments survive from a start with parallel spins.", "Band gap (optB88-vdW): 0.36 eV, direct, at Γ."]}, "run_times": {"this_calculation": ["VASP, optB88-vdW single point, 3 runs (2 atoms): from 10 s (7×7×7 k-mesh) to 18 s (1,024 k-points) on 16 vCPUs, summing to 45 s.", "The learned potential PET-OMat, finite-difference Hessian to precondition DFT's relaxation (2 atoms): 8 s on 4 vCPUs (Intel Xeon).", "VASP, optB88-vdW relaxation (2 atoms, 6×6×6 k-mesh, 3 steps): 33 s on 16 vCPUs (Intel Xeon).", "VASP, optB88-vdW single point with band energies (2 atoms, 7×7×7 k-mesh, bands at 76 k-points): 17 s on 16 vCPUs (AMD EPYC).", "Together these used 26 vCPU-minutes."]}}